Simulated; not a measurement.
{"formula": "Gd3SiI3", "space_group": "I4_132", "property": "Bader charges", "method": {"name": "r²SCAN+rVV10, with Bader's analysis of the density", "program": "our DFT code", "known_error": "In our tests on over 100 crystals, our DFT code's and VASP's mean charges of an element differed by 0.01 e in the median, and by about 0.3 e at most, in perchlorates, where our DFT code's match a calculation with all the electrons."}, "notes": ["A Bader charge is not an oxidation state: in a salt it's usually smaller, and in an alloy it also counts how the atoms share the space.", "Our own script averages the atoms' charges, and gives any maximum of the density on a bond between two like atoms of a non-metal or metalloid to those atoms.", "The values leave out spin–orbit coupling.", "The remaining notes are on the crystal's structure and ground state.", "Without a U, r²SCAN+rVV10 can turn an insulating oxide or halide with moments into a metal."], "caution": "Some of these results are doubtful; see the notes after them.", "structure": {"cell": {"a": 12.116}, "sites": [["Gd", "24g", 0.125, 0.1072, 0.3572], ["Si", "8a", 0.125, 0.125, 0.125], ["I", "24h", 0.125, 0.3835, 0.8665]], "relaxed_in": "r²SCAN+rVV10", "starting_structure": "a calculated one from the Open Quantum Materials Database"}, "values": {"mean_charges_e": null}, "ground_state": {"method": "r²SCAN+rVV10", "program": "our DFT code", "energy_above_hull_meV_per_atom": 0, "magnetic_order": "ferrimagnetic", "kind_of_order_is_decided_in_this_method": false}, "notes_on_the_results": {"notes": ["A run for this analysis departs from the ground state's: a moment differs by 14.23 μB. So one of the two isn't converged, or they are in different states. For that reason its figures, which follow, don't count as the crystal's values.", "Bader charges, in e, as each element's mean: Gd +1.49, Si −2.17 and I −0.77.", "The atoms' regions have mean volumes, in Å³, of: Gd 19.9, Si 33.7 and I 43.0.", "The remaining notes are on the crystal's structure and ground state.", "The magnetic order is undecided, since the lowest states are too close to rank with confidence. Its opposed Gd moments are equal, as in an antiferromagnet, and it counts as ferrimagnetic only because the cell that was calculated lacks the symmetry that relates their sites in the structure that is given.", "In its magnetic order, a distortion shifts atoms by up to 0.03 Å, which is averaged out in the structure that is given.", "r²SCAN+rVV10 can choose the wrong magnetic order in a metal."]}, "run_times": {"this_property": ["Our DFT code, r²SCAN+rVV10 single point with Bader charges, with its SCF unconverged (28 atoms, 5×5×5 k-mesh, spin-polarised): 28 min on 16 vCPUs (AMD EPYC).", "Our DFT code, r²SCAN+rVV10 single point with Bader charges (28 atoms, 5×5×5 k-mesh, spin-polarised): 59 min on 32 vCPUs (Intel Xeon).", "Together these used 39 vCPU-hours."]}}